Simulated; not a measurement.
{"formula": "HfNiAl", "space_group": "P-62m", "property": "relaxed structure and formation energy", "method": {"name": "r²SCAN", "program": "dft", "known_error": "On alloys and other crystals with few anions or none in our tests, it missed measured formation enthalpies by 0.05 eV per atom and volumes by 1.5% on average."}, "notes": ["A learned potential took the relaxation's first steps, and DFT finished it. No distortion of lower symmetry was looked for, except any that an order of spins or orbitals brings, so the crystal may be unstable against one.", "The values with spin–orbit coupling rest on a further run, with no atom moved. All the others leave it out.", "The hull is built from a list of measured and predicted phases of these elements, in the same method. Most of those were relaxed by a learned potential and then loosely by DFT, which in a few left the potential's cell as it was.", "In our tests the cohesive energies of 22 transition metals missed by 0.4 eV per atom on average, and a compound carries its elements' errors in proportion.", "The states at the Fermi level are averaged over about 0.1 eV.", "A label such as Ni1 counts that element's sites, in the structure's order.", "The formation energy is relative to hcp Hf, ferromagnetic fcc Ni and fcc Al."], "values": {"formation_energy_eV_per_atom": -0.674, "energy_above_hull_meV_per_atom": 0, "cohesive_energy_eV_per_atom": 5.54, "band_gap_eV": 0.0, "states_at_fermi_level_per_eV_per_atom": 0.3, "unenhanced_sommerfeld_coefficient_mJ_per_K2_per_mol_of_atoms": 0.71, "density_g_per_cm3": 9.48, "volume_Å3_per_atom": 15.43, "magnetic_order": "none", "formation_energy_with_spin_orbit_eV_per_atom": -0.676, "band_gap_with_spin_orbit_eV": 0.0, "states_at_fermi_level_with_spin_orbit_per_eV_per_atom": 0.31, "dimensions_of_bonding": 3, "is_polar": false, "nearest_neighbours_Å": {"Ni–Al": 2.42, "Hf–Ni": 2.69}, "neighbours": {"Hf": "5 Ni (4 at 2.69 and 1 at 2.79 Å), 6 Al (2 at 2.90 and 4 at 2.98 Å) and 2 Hf at 3.42 Å", "Ni1": "6 Al at 2.42 Å and 3 Hf at 2.79 Å", "Ni2": "3 Al at 2.62 Å and 6 Hf at 2.69 Å", "Al": "4 Ni (2 at 2.42 and 2 at 2.62 Å), 6 Hf (2 at 2.90 and 4 at 2.98 Å) and 2 Al at 2.97 Å"}, "shortest_distances_of_other_pairs_Å": {"Ni–Ni": 3.42}, "lowest_mixture_of_other_formulas": [{"formula": "Hf2Ni2Al", "space_group": "P4/mbm", "share_of_atoms": 0.613, "formation_energy_eV_per_atom": -0.588, "structure_is_by_analogy": true}, {"formula": "Hf6Ni7Al16", "space_group": "Fm-3m", "share_of_atoms": 0.365, "formation_energy_eV_per_atom": -0.652, "structure_is_by_analogy": true}, {"formula": "Hf4Al3", "space_group": "P6/mmm", "share_of_atoms": 0.022, "formation_energy_eV_per_atom": -0.446, "structure_is_from": "the Materials Project"}], "energy_above_that_mixture_meV_per_atom": -66}, "structure": {"cell": {"a": 6.851, "c": 3.416}, "sites": [["Hf", "3f", 0.4078, 0, 0], ["Ni", "1a", 0, 0, 0], ["Ni", "2d", "1/3", "2/3", 0.5], ["Al", "3g", 0.7498, 0, 0.5]], "relaxed_in": "r²SCAN", "before_relaxation": {"source": "a calculated one from the Materials Project", "space_group": "P-62m", "cell": {"a": 6.843, "c": 3.408}, "sites": [["Hf", "3f", 0.4093, 0, 0], ["Ni", "1a", 0, 0, 0], ["Ni", "2d", "1/3", "2/3", 0.5], ["Al", "3g", 0.7499, 0, 0.5]]}}, "notes_on_the_results": {"notes": ["Another structure of this formula, one built by analogy with a form of HfPtAl, in space group P-62c, is level with the crystal, and has nearly the same volume.", "The relaxed crystal is itself among the listed phases, one from the Materials Project, and the Materials Project or the COD lists a sample in its space group.", "No lower state came from starting with parallel or opposed spins."]}, "run_times": {"relaxation_and_ground_state": ["r²SCAN single point, 10 runs: from 14 s (9 atoms, 360 k-points, light settings) to 1.7 min (18 atoms, 5×5×5 k-mesh, spin-polarised, light settings) on 4 vCPUs, summing to 9.3 min.", "r²SCAN single point, 2 runs (18 atoms, 180 k-points, spin-polarised, light settings): 35 to 48 s each on 16 vCPUs (AMD EPYC).", "r²SCAN relaxation (9 atoms, 396 k-points, 5 steps): 91 s on 4 vCPUs (Intel Xeon).", "r²SCAN single point with band energies (9 atoms, 432 k-points, bands at 158 k-points): 22 s on 16 vCPUs (AMD EPYC).", "r²SCAN single point with density of states (9 atoms, 225 k-points, 1,800-point k-mesh for the density of states): 53 s on 4 vCPUs (Intel Xeon).", "r²SCAN+SOC single point with density of states (9 atoms, 225 k-points, 1,800-point k-mesh for the density of states): 55 s on 16 vCPUs (AMD EPYC).", "Together these used 90 vCPU-minutes."]}}